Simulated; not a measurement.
{"formula": "C22H12S2", "space_group": "P2_1", "property": "relaxed structure and formation energy", "method": {"name": "r²SCAN+rVV10", "program": "dft", "known_error": "On molecular and organic crystals with hydrogen in our tests, none with a Hubbard U, it put 14 formation energies 0.1 eV per atom below their measured enthalpies, and made volumes 5% too small, on average. Its competing phases and elements may have used any of our builds. Put on one zero, their energies agreed within 0.13 meV per atom in nine of ten, but about one magnetic run in fifty ended in another state."}, "notes": ["The hull is built from a list of measured and predicted phases of these elements, in the same method. Most of those were relaxed by a learned potential and then loosely by DFT, which in a few left the potential's cell as it was.", "The formation energy leaves out zero-point energy, which matters with so much hydrogen.", "The cohesive energy is relative to free atoms, and not to free molecules.", "An organic compound can lie far above the hull and still keep, since its bonds change only over high barriers.", "The groups are judged by their atoms' distances, and leave out bonds to metals.", "A label such as C1 counts that element's sites, in the structure's order.", "The formation energy is relative to graphite, H₂ molecules and orthorhombic S₈.", "Our list of phases has no other structure of this formula, so none was compared."], "caution": "Some of these results are doubtful; see the notes after them.", "values": {"formation_energy_eV_per_atom": 0.049, "energy_above_hull_meV_per_atom": 156, "cohesive_energy_eV_per_atom": 5.61, "band_gap_eV": 1.64, "gap_is_direct": false, "least_direct_gap_eV": 1.74, "density_g_per_cm3": 1.54, "volume_Å3_per_atom": 10.17, "magnetic_order": "none", "covalent_groups_of_non_metals_per_formula_unit": {"C22H12S2": 1}, "dimensions_of_bonding": 0, "is_polar": true, "nearest_neighbours_Å": {"C–H": 1.08, "C–C": 1.37, "C–S": 1.73}, "neighbours": {"C1, C3, C4, C5, C6, C11, C12, C13, C15, C19, C20 and C21": "1 H at 1.08 to 1.09 Å and 2 C at 1.37 to 1.42 Å (C–C–C 119 to 121°)", "C2, C7, C10, C14, C18 and C22": "3 C at 1.38 to 1.44 Å", "C8, C9, C16 and C17": "2 C at 1.37 to 1.44 Å (114 to 122° apart) and 1 S at 1.73 to 1.75 Å", "H1, H2, H3, H4, H5, H6, H7, H8, H9, H10, H11 and H12": "1 C at 1.08 to 1.09 Å", "S1 and S2": "2 C at 1.73 to 1.75 Å (91° apart)"}, "lowest_mixture_of_other_formulas": [{"formula": "C", "share_of_atoms": 0.528}, {"formula": "CH4", "space_group": "I-43m", "share_of_atoms": 0.417, "formation_energy_eV_per_atom": -0.258, "structure_is_from": "the Materials Project"}, {"formula": "S", "share_of_atoms": 0.056}], "energy_above_that_mixture_meV_per_atom": 156}, "measured": ["Measured at 293 K: a = 6.187 Å, b = 7.662 Å, c = 16.210 Å and β = 92.49° (Journal of the American Chemical Society, 2007; COD 4109126). The relaxed volume is 4.6% smaller. In the measured cell, the relaxed fractional coordinates put every atom but H within 0.12 Å of its measured place, and every H within 0.27 Å. A measured place of H is often rough, above all where it was found with X-rays, which hardly see H and put it too near the atom that it is bonded to.", "Measured: volume 10.66 Å³/atom (293 K, diffraction)."], "structure": {"cell": {"a": 6.15, "b": 7.421, "c": 16.054, "beta": 92.18}, "sites": [["C", "2a", 0.0047, 0, 0.3679], ["C", "2a", 0.0329, 0.0259, 0.2821], ["C", "2a", 0.0853, 0.0943, 0.1117], ["C", "2a", 0.1059, 0.5103, 0.8612], ["C", "2a", 0.1311, 0.4772, 0.7781], ["C", "2a", 0.1529, 0.9872, 0.7506], ["C", "2a", 0.1652, 0.0543, 0.4252], ["C", "2a", 0.1696, 0.0568, 0.5139], ["C", "2a", 0.1788, 0.0244, 0.6677], ["C", "2a", 0.2296, 0.1073, 0.2542], ["C", "2a", 0.2496, 0.1405, 0.1679], ["C", "2a", 0.3043, 0.993, 0.8949], ["C", "2a", 0.3176, 0.6609, 0.1585], ["C", "2a", 0.3221, 0.0303, 0.8089], ["C", "2a", 0.3412, 0.6239, 0.0757], ["C", "2a", 0.3645, 0.1277, 0.3961], ["C", "2a", 0.3612, 0.1202, 0.5503], ["C", "2a", 0.3747, 0.1049, 0.6389], ["C", "2a", 0.396, 0.1556, 0.3129], ["C", "2a", 0.4601, 0.6506, 0.304], ["C", "2a", 0.4689, 0.0379, 0.9512], ["C", "2a", 0.4828, 0.6146, 0.2187], ["H", "2a", 0.0059, 0.9238, 0.7718], ["H", "2a", 0.1035, 0.1217, 0.046], ["H", "2a", 0.146, 0.4419, 0.6114], ["H", "2a", 0.1572, 0.9277, 0.9151], ["H", "2a", 0.1719, 0.727, 0.1793], ["H", "2a", 0.2326, 0.4705, 0.9063], ["H", "2a", 0.2143, 0.6623, 0.0305], ["H", "2a", 0.278, 0.4136, 0.7571], ["H", "2a", 0.3124, 0.7142, 0.3245], ["H", "2a", 0.3967, 0.205, 0.1473], ["H", "2a", 0.4525, 0.0077, 0.0168], ["H", "2a", 0.4554, 0.7163, 0.7084], ["S", "2a", 0.0104, 0.4795, 0.4137], ["S", "2a", 0.4519, 0.6833, 0.5223]], "relaxed_in": "r²SCAN+rVV10", "before_relaxation": {"source": "a measured one from the Crystallography Open Database", "space_group": "P2_1", "cell": {"a": 6.187, "b": 7.662, "c": 16.21, "beta": 92.49}, "sites": [["C", "2a", 0.0043, 0, 0.3672], ["C", "2a", 0.0286, 0.0263, 0.2826], ["C", "2a", 0.0784, 0.0906, 0.1136], ["C", "2a", 0.1089, 0.5083, 0.8598], ["C", "2a", 0.1326, 0.4773, 0.7782], ["C", "2a", 0.1597, 0.9837, 0.7455], ["C", "2a", 0.1635, 0.0529, 0.4239], ["C", "2a", 0.1702, 0.0524, 0.5118], ["C", "2a", 0.1827, 0.0194, 0.6638], ["C", "2a", 0.2207, 0.1062, 0.255], ["C", "2a", 0.2384, 0.1365, 0.169], ["C", "2a", 0.3089, 0.9933, 0.8883], ["C", "2a", 0.3208, 0.66, 0.1636], ["C", "2a", 0.3256, 0.029, 0.8038], ["C", "2a", 0.344, 0.6254, 0.0829], ["C", "2a", 0.3557, 0.1292, 0.3956], ["C", "2a", 0.3583, 0.1164, 0.5471], ["C", "2a", 0.3741, 0.1006, 0.6354], ["C", "2a", 0.3842, 0.1565, 0.3129], ["C", "2a", 0.4643, 0.6474, 0.3078], ["C", "2a", 0.4699, 0.0394, 0.9441], ["C", "2a", 0.4846, 0.6134, 0.2235], ["H", "2a", 0.0319, 0.9291, 0.7633], ["H", "2a", 0.0942, 0.1136, 0.0566], ["H", "2a", 0.1241, 0.4471, 0.6146], ["H", "2a", 0.1824, 0.9379, 0.9066], ["H", "2a", 0.1946, 0.719, 0.18], ["H", "2a", 0.2189, 0.4734, 0.899], ["H", "2a", 0.2332, 0.6579, 0.0435], ["H", "2a", 0.2614, 0.4243, 0.7605], ["H", "2a", 0.3398, 0.7065, 0.3257], ["H", "2a", 0.3651, 0.1912, 0.1503], ["H", "2a", 0.459, 0.0122, 0.0009], ["H", "2a", 0.4874, 0.7094, 0.7053], ["S", "2a", 0.005, 0.4724, 0.4171], ["S", "2a", 0.4612, 0.6862, 0.5242]]}}, "notes_on_the_results": {"notes": ["DFT reaches this structure both by itself and after a learned potential has taken the relaxation's first steps. No distortion of lower symmetry was looked for, except any that an order of spins or orbitals brings, so the crystal may be unstable against one.", "The strongest bonds, judged by their lengths, form separate C₂₂H₁₂S₂ groups, and the shortest contact between those is H–H at 2.27 Å. Between atoms other than H it is C–S at 3.27 Å.", "No moments survive from a start with parallel spins.", "The band gap is indirect, from Γ to a point near k = (0.36, 0, 0.38). The least direct gap lies at a point near k = (0.16, 0, −0.43). Here k is in the reciprocal axes of the conventional cell.", "In our tests on crystals of molecules, so narrow a gap in r²SCAN+rVV10 was typically 25 to 40% narrower than HSE06's, which may itself be too narrow."]}, "run_times": {"relaxation_and_ground_state": ["The learned potential PET-MAD, first guess at the structure, which DFT may not use (72 atoms): 50 s on 4 vCPUs (Intel Xeon).", "r²SCAN+rVV10 single point, 2 runs (72 atoms, 12 k-points, spin-polarised): 32 to 42 s each on 16 vCPUs (Intel Xeon).", "r²SCAN+rVV10 relaxation, 5 runs (72 atoms): from 9 s (18 k-points, 2 steps) to 85 s (18 k-points, 9 steps) on 16 vCPUs, summing to 3.5 min.", "r²SCAN+rVV10 single point with band energies, 3 runs (72 atoms, 18 k-points): from 10 s (bands at 11 k-points) to 80 s (bands at 57 k-points) on 16 vCPUs, summing to 1.8 min.", "Together these used 1.8 vCPU-hours."]}}